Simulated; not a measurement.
{"formula": "TiRuRhGa", "space_group": "F-43m", "property": "surface energy and work function", "of": {"face": "(1 1 1)", "terminations": ["Ga, with Ru at 0.87 Å beneath it as cut", "Rh, with Ti at 0.87 Å beneath it as cut"]}, "method": {"name": "r²SCAN on a slab", "program": "dft", "known_error": "In our r²SCAN tests, work functions were 0.2 eV too low on average and up to 0.7 (37 faces of 16 crystals), and five elements' mean surface energies within 21% of measurement; compounds' are untested."}, "notes": ["The surface stress is rough: in our test on one face of a metal, it went from 0.8 to 1.9 N/m with the mesh and the thickness.", "The cut breaks 18.9 Rh–Ga (2.62 Å), 18.9 Ru–Rh (3.03 Å), 18.9 Ti–Ga (3.03 Å), 6.3 Ru–Ga (2.62 Å), 6.3 Ti–Rh (2.62 Å) and 6.3 Ti–Ru (2.62 Å) bonds per nm², for the two new faces together.", "The slab's two sides differ, so its energy and stress are their means, and any pair of numbers is in the order of the terminations.", "The slab is bare and stoichiometric. A learned potential (PET-OMat) chose its cut and starting positions, from which r²SCAN relaxed it, with its middle held. A reconstruction may have been missed, and no other thickness was tried."], "structure": {"cell": {"a": 6.054}, "sites": [["Ti", "4a", 0, 0, 0], ["Ru", "4c", 0.25, 0.25, 0.25], ["Rh", "4d", 0.75, 0.75, 0.75], ["Ga", "4b", 0.5, 0.5, 0.5]], "relaxed_in": "r²SCAN", "starting_structure": "a calculated one from the Alexandria database", "slab": {"atoms": 16, "thickness_A": 14.0, "surface_cell": {"a": 4.28, "b": 4.28, "gamma": 120.0}}}, "values": {"mean_surface_energy_J_per_m2": 3.02, "work_function_eV": [4.9, 4.5], "mean_tensile_surface_stress_averaged_over_directions_N_per_m": 2.0, "outer_atoms_move_out_from_slab_middle_A": [{"Ga": -0.13}, {"Rh": -0.14}]}, "ground_state": {"method": "r²SCAN", "program": "dft", "energy_above_hull_meV_per_atom": 0, "magnetic_order": "none"}, "notes_on_the_results": {"notes": ["Another cut of this face gives 2.92 J/m², as the mean of its two sides.", "Another cut of this face gives 2.89 J/m², as the mean of its two sides."]}, "run_times": {"this_property": ["The learned potential PET-OMat, first guess at the structure, which DFT may not use (4 atoms): 9 s on 4 vCPUs (AMD EPYC).", "The learned potential PET-OMat, screening and relaxations of candidate slabs, 3 runs (at most 112 atoms): from 19 s (1 face) to 55 s (8 faces) on 16 vCPUs, summing to 1.7 min.", "r²SCAN relaxation in a fixed cell, 6 runs (cell with vacuum): from 24 s (16 atoms, 81 k-points, 5 steps) to 2.2 min (40 atoms, 36 k-points, 6 steps) on 16 vCPUs (Intel Xeon), summing to 7.9 min.", "r²SCAN single point, 6 runs: from 18 s (20 atoms, 169 k-points, cell with vacuum) to 2.3 min (32 atoms, 104 k-points, cell with vacuum) on 16 vCPUs, summing to 7.5 min.", "r²SCAN single point, 5 runs: from 52 s (16 atoms, 169 k-points, cell with vacuum) to 2.4 min (4 atoms, 3,627 k-points) on 4 vCPUs (Intel Xeon), summing to 7.0 min.", "Together these used 5.0 vCPU-hours.", "These runs were for 6 cuts of its faces together."]}}